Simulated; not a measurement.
{"formula": "Ti6MnGa3", "space_group": "P2_1/m", "property": "orbital make-up of the electronic states", "method": {"name": "r²SCAN, with Löwdin's projections of the states", "program": "our DFT code", "known_error": "In our tests on 61 crystals, our DFT code and VASP agreed within 0.05 eV on a centre and 1 point on a share nine times in ten, but another choice of orbitals often changes a share by 10 to 60% of itself, and typically moves a centre by 0.1 eV, or by 0.3 for an early metal's d and 0.7 for a metal's p."}, "notes": ["Our DFT code projects the states on free atoms' orbitals, made orthogonal by Löwdin's method, and our own script averages over energy, so counts and shares are approximate.", "A shell's centre is the mean energy of the middle 80% of its filled states, over all its element's atoms, and its marks are the means around their 10% and 90% points. Its count includes its share of the bonds, so a formally empty shell has one too.", "Energies are from the Fermi level, and states are counted down to −12 eV, or −17 for Ti 3d, Ga 4s and Ga 4p. A shell may have gaps between its marks, so its centre is a mean and needn't be a level. Weight in a distant band can pull a mark far out, and the centre too.", "Densities of states are of both spins, and are converged to about 5%, except beside narrow peaks and in dips. Those at the Fermi level are averaged over about 0.1 eV, so beside a steep edge they take in its tail.", "The rest of the states lies in shells that aren't named, such as most elements' outer s, or in no orbital, as between the atoms. Most metals' empty p shells aren't projected on, so their neighbours' counts and shares take in part of that weight.", "The remaining notes are on the crystal's structure and ground state.", "r²SCAN can give a metal moments that are too large, or that the real one lacks, and can choose the wrong order."], "structure": {"cell": {"a": 7.571, "b": 4.48, "c": 9.532, "beta": 108.16}, "sites": [["Ti", "2e", 0.04, 0.25, 0.4136], ["Ti", "2e", 0.2681, 0.25, 0.0077], ["Ti", "2e", 0.3504, 0.25, 0.3131], ["Ti", "2e", 0.4293, 0.25, 0.6233], ["Ti", "2e", 0.6416, 0.25, 0.1893], ["Ti", "2e", 0.8366, 0.25, 0.815], ["Mn", "2e", 0.5463, 0.25, 0.903], ["Ga", "2e", 0.1394, 0.25, 0.7166], ["Ga", "2e", 0.7239, 0.25, 0.5174], ["Ga", "2e", 0.961, 0.25, 0.1123]], "relaxed_in": "r²SCAN", "starting_structure": "a calculated one from the Alexandria database"}, "values": {"filled_shells": {"Ti 3d": {"electrons_per_atom": 2.9, "centre_eV": -1.56, "lower_mark_eV": -3.9, "upper_mark_eV": -0.3}, "Mn 3d": {"electrons_per_atom": 6.0, "centre_eV": -1.65, "lower_mark_eV": -2.7, "upper_mark_eV": -0.9}, "Ga 4s": {"electrons_per_atom": 1.2, "centre_eV": -6.94, "lower_mark_eV": -8.9, "upper_mark_eV": -3.8}, "Ga 4p": {"electrons_per_atom": 2.6, "centre_eV": -2.79, "lower_mark_eV": -6.1, "upper_mark_eV": -0.9}}, "states_at_the_fermi_level_per_eV_per_atom": 0.5, "mean_states_per_eV_per_atom_in_ranges_from_the_fermi_level": {"−1.5 to 0 eV": 0.96, "−0.3 to 0 eV": 0.65, "0 to 0.3 eV": 0.66, "0 to 1.5 eV": 1.05}, "shares_at_the_fermi_level_percent": {"Ti 3d": 85, "Ga 4p": 6, "Mn 3d": 4, "the rest": 4}, "states_at_the_fermi_level_per_eV_per_atom_of_its_element": {"Ti 3d": 0.71, "Mn 3d": 0.2, "Ga 4s": 0.004, "Ga 4p": 0.1}}, "ground_state": {"method": "r²SCAN", "program": "our DFT code", "energy_above_hull_meV_per_atom": 71, "magnetic_order": "antiferromagnetic"}, "notes_on_the_results": {"notes": ["Within 1.5 eV of the Fermi level the density of states, per eV and atom and averaged over about 0.1 eV, is highest (1.70) at the upper end of that range. Within 1.5 eV of the Fermi level it is lowest (0.50) at the Fermi level."]}, "run_times": {"this_property": ["Our DFT code, r²SCAN single point with density of states (40 atoms, 96 k-points, 600-point k-mesh for the density of states, spin-polarised): 19 min on 16 vCPUs (Intel Xeon)."]}}